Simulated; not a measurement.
{"formula": "LuNiGe2", "space_group": "Cmcm", "property": "optical response and colour of a metal", "method": {"name": "r²SCAN", "program": "dft", "known_error": "In our tests on 21 metals, its reflectance near 633 nm missed the measured one by 4 percentage points in the median, but by 19 to 28 in copper, TiN and AuAl₂, and in an earlier test by 38 in VN."}, "notes": ["The spectrum is that of independent particles, without local fields or spin–orbit coupling. The free electrons' damping isn't calculated, but taken as 0.1 eV. The transitions between bands are smeared by 0.1 eV, and their lifetimes, which would smooth peaks and dips, are left out.", "A reflectance is a flat surface's at normal incidence, and the colour is that of its mirror reflection in daylight. They and ε are means over polarisations. The film is free-standing and has that mean ε, and the sunlight is AM1.5G. The sphere is far smaller than the wavelength, and a value for a range is a mean over photon energy.", "The lowest plasmon is taken as the first energy at which ε₁ rises through zero with an ε₂ under 2, or under 5 if that zero is sharp. The strongest peak of energy loss can lie far higher. Over 8 eV ε₁ often grazes zero, so the plasmon can be many eV wide, and another zero could have counted. Its energy hasn't been tested against measurement.", "The remaining notes are on the crystal's structure and ground state.", "A real form can lie above another if it is made at high pressure or temperature. DFT can also misrank two forms, as r²SCAN puts rutile above anatase, and hcp Co above bcc."], "values": {"unscreened_plasma_energy_of_free_electrons_eV": 4.74, "least_unscreened_plasma_energy_over_polarisations_eV": 3.58, "polarisation_of_plasmon_and_onset": "along a", "lowest_plasmon_eV": 16.97, "interband_onset_eV": null, "reflectance_percent": {"450 nm": 47, "550 nm": 49, "633 nm": 48, "650 nm": 48}, "permittivity_at_633_nm": {"ε1": 4.5, "ε2": 16}, "interband_ε2": {"0.5 eV": 40, "0.75 eV": 39, "1 eV": 31, "1.25 eV": 22, "1.5 eV": 18, "2 eV": 16, "3 eV": 14, "5 eV": 12}, "colour_CIELAB": {"L*": 75, "a*": -1, "b*": 1, "C*": 2}, "sunlight_absorbed_by_an_opaque_piece_percent": 44, "daylight_through_a_10_nm_film_percent": 26, "width_of_hyperbolic_range_eV": 0.0, "absorption_of_a_small_sphere_in_water_um2_per_um3": {"400 to 700 nm": 15, "700 to 1350 nm": 6.7}, "mean_interband_ε2_from_800_to_2500_nm": 30}, "structure": {"cell": {"a": 3.949, "b": 16.888, "c": 4.057}, "sites": [["Lu", "4c", 0, 0.107, 0.25], ["Ni", "4c", 0, 0.3252, 0.25], ["Ge", "4c", 0, 0.459, 0.25], ["Ge", "4c", 0, 0.7482, 0.25]], "relaxed_in": "r²SCAN", "starting_structure": "a calculated one from the Materials Project"}, "ground_state": {"method": "r²SCAN", "program": "dft", "energy_above_hull_meV_per_atom": 27, "magnetic_order": "none"}, "notes_on_the_results": {"notes": ["The free electrons' plasma energy is 4.74 eV (5.2 along a, 3.6 along b and 5.2 along c). The plasmon is given for light polarised along a, where the crystal conducts best. That polarisation's ε₁ first rises through zero at 1.72 eV, but with an ε₂ of 13 that is too damped to count as a plasmon. The lowest zero that is sharp, or has little loss, is the plasmon at 16.97 eV.", "For light polarised along a, the ε₂ of the transitions between bands is already over 1 at 0.3 eV, the lowest energy that is looked at, so no onset is given. A clear window, in which it stays under 1 just above the plasmon, is looked for only where the plasmon lies under 5 eV.", "At 633 nm, by axis, ε is 3.9 + 12i along a, 13 + 22i along b and −3.1 + 14i along c. Depending on the polarisation, it reflects 41% along a, 50% along b and 53% along c, a contrast of 12 points.", "The absorption of a small sphere of it in water has no strong, clear peak between 0.5 and 5 eV, but rises to 44 μm² per μm³ by 5 eV. The sphere's plasmon needs ε₁ near −3.5 and a small ε₂.", "From 1.38 eV to 3.12 eV, ε₁ is negative for one polarisation and positive for another, and that is the widest of several such stretches. But to count as hyperbolic it has to be larger in size than ε₂ in both, and no such range is 0.05 eV wide. Within that stretch it comes nearest at 1.68 eV, where ε is −0.58 + 13i along a, 8.6 + 13i along b and −12 + 19i along c.", "The remaining notes are on the crystal's structure and ground state.", "The crystal lies 27 meV per atom above another structure of this formula, a measured one (COD 4310640) in space group Immm."]}, "run_times": {"this_property": ["r²SCAN single point with independent-particle optics (8 atoms, 560 k-points, 280-point k-mesh for the optics, 133 bands, k·p interpolation between the k-points): 2.5 min on 4 vCPUs (AMD EPYC)."]}}